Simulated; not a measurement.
{"formula": "GdGa6", "space_group": "P4/nbm", "property": "Bader charges", "method": {"name": "r²SCAN, with Bader's analysis of the density", "program": "our DFT code", "known_error": "In our tests on over 100 crystals, our DFT code's and VASP's mean charges of an element differed by 0.01 e in the median, and by about 0.3 e at most, in perchlorates, where our DFT code's match a calculation with all the electrons."}, "notes": ["Sites are numbered by element in the order of the structure's list, and are given only where an element's atoms differ by 0.05 e or more.", "A Bader charge is not an oxidation state: in a salt it's usually smaller, and in an alloy it also counts how the atoms share the space.", "Our own script averages the atoms' charges, and gives any maximum of the density on a bond between two like atoms of a non-metal or metalloid to those atoms.", "Electrons between the atoms, as in an electride, count as an atom's unless the density has a maximum there.", "The remaining notes are on the crystal's structure and ground state.", "r²SCAN can choose the wrong magnetic order in a metal."], "values": {"mean_charges_e": {"Gd": 1.45, "Ga": -0.24}, "charges_of_unlike_sites_e": {"Ga1": -0.54, "Ga2": -0.09}, "mean_basin_volumes_Å3": {"Gd": 18.9, "Ga": 19.1}}, "structure": {"origin_choice": 2, "cell": {"a": 5.948, "c": 7.541}, "sites": [["Gd", "2c", 0.75, 0.25, 0], ["Ga", "4g", 0.25, 0.25, 0.1612], ["Ga", "8m", 0.0591, 0.9409, 0.3488]], "relaxed_in": "r²SCAN", "starting_structure": "a calculated one from the Materials Project"}, "ground_state": {"method": "r²SCAN", "program": "our DFT code", "energy_above_hull_meV_per_atom": 0, "magnetic_order": "antiferromagnetic"}, "run_times": {"this_property": ["Our DFT code, r²SCAN single point with Bader charges (14 atoms, 432 k-points, spin-polarised): 1.7 min on 16 vCPUs (AMD EPYC)."]}}